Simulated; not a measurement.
{"formula": "Na2PdF4", "space_group": "P2_1/c", "property": "phonon spectrum", "method": {"name": "harmonic phonons by finite displacements in r²SCAN", "program": "The DFT code for the forces and phonopy 4.13 for the interpolation, with our own scripts for the force constants and sums", "known_error": "In our tests of r²SCAN on insulators without moments, the highest optical frequency at Γ, without any longitudinal shift, was typically 1.3% from the measured one (91 crystals) and the entropy at 298 K 1.2% (62), with nine in ten within about 6 and 4%, but one soft polar mode was 30% too low."}, "notes": ["The force constants are from frozen waves at 8 distinct wavevectors, on a superlattice that is at least 6 Å across.", "The LO–TO splitting is from Born charges and ε∞ found by perturbation theory with r²SCAN.", "The optical frequencies at Γ are without the shift of the longitudinal modes.", "On a superlattice under 10 Å across the displacements may be off by 5% or more, since it has few of the long waves on which they rest.", "The sums over the modes are given whether or not the crystal survives to each temperature, and leave out anharmonicity and thermal expansion.", "An instability between the calculated wavevectors could be missed, as could a weak one to a uniform strain.", "The Debye temperature is that of a Debye spectrum with the same mean frequency, and can lie far from the usual one, which rests on the sound waves.", "The dispersion's lines are in the reciprocal axes of the conventional cell, and run from Γ up to the wave that doubles the primitive cell. A point with * is interpolated, which is least sure for the lowest branches, and can make a real mode imaginary. At ζ = 0 the longitudinal modes have their shift for that direction. On a superlattice under 10 Å across, a low mode with * can be off by half or more, as one was in our test of HfVGe.", "Wavevectors q are in the reciprocal axes of the conventional cell.", "The remaining notes are on the crystal's structure and ground state.", "In our tests on compounds of Rh, Ir, Pd, Pt or Au with oxygen or a halogen, the gap in r²SCAN was typically 30 to 50% narrower than HSE06's, which may itself be too wide."], "caution": "The crystal's structure or ground state is in some doubt; see the notes after the results.", "values": {"has_imaginary_modes": false, "highest_frequency_cm-1": 575, "optical_frequencies_at_gamma_cm-1": [44, 46, 87, 102, 106, 124, 146, 147, 151, 159, 169, 169, 185, 185, 202, 213, 216, 221, 226, 229, 236, 238, 244, 246, 255, 269, 273, 299, 307, 315, 316, 431, 452, 493, 497, 510, 511, 513, 547], "highest_longitudinal_frequency_at_gamma_cm-1": 575, "frequencies_at_zone_boundary_cm-1": {"q = (0, 0, 1/2)": [28, 28, 35, 35, 63, 63, 102, 102, 131, 131, 155, 155, 165, 165, 182, 182, 199, 199, 217, 217, 227, 227, 232, 232, 239, 239, 253, 253, 276, 276, 303, 303, 320, 320, 440, 440, 503, 503, 511, 511, 551, 551], "q = (0, 1/2, 0)": [62, 62, 71, 71, 88, 88, 93, 93, 122, 122, 136, 136, 158, 158, 166, 166, 182, 182, 206, 206, 231, 231, 243, 243, 248, 248, 259, 259, 273, 273, 299, 299, 318, 318, 447, 447, 507, 507, 516, 516, 554, 554], "q = (0, 1/2, 1/2)": [65, 65, 75, 75, 82, 82, 88, 88, 115, 115, 139, 139, 165, 165, 172, 172, 177, 177, 217, 217, 226, 226, 238, 238, 242, 242, 258, 258, 270, 270, 307, 307, 316, 316, 453, 453, 499, 499, 517, 517, 554, 554], "q = (1/2, 1/2, 1/2)": [72, 72, 83, 83, 96, 96, 102, 102, 130, 130, 153, 153, 171, 171, 192, 192, 210, 210, 221, 221, 224, 224, 249, 249, 251, 251, 264, 264, 273, 273, 286, 286, 308, 308, 442, 442, 497, 497, 497, 497, 516, 516], "q = (1/2, 1/2, 0)": [72, 72, 81, 81, 100, 100, 112, 112, 114, 114, 162, 162, 175, 175, 185, 185, 204, 204, 221, 221, 233, 233, 246, 246, 252, 252, 264, 264, 271, 271, 287, 287, 309, 309, 442, 442, 493, 493, 501, 501, 516, 516], "q = (1/2, 0, 1/2)": [74, 74, 93, 93, 102, 102, 117, 117, 119, 119, 154, 154, 162, 162, 179, 179, 220, 220, 222, 222, 226, 226, 246, 246, 252, 252, 258, 258, 279, 279, 291, 291, 316, 316, 432, 432, 492, 492, 499, 499, 520, 520], "q = (1/2, 0, 0)": [75, 75, 89, 89, 94, 109, 110, 113, 129, 135, 148, 149, 149, 170, 188, 194, 200, 216, 221, 223, 226, 228, 234, 248, 258, 260, 261, 270, 273, 273, 288, 292, 314, 318, 431, 434, 492, 495, 495, 501, 516, 523]}, "dispersion_cm-1": {"(ζ, 0, 0)": {"ζ = 0": [0, 0, 0, 44, 46, 87, 102, 106, 124, 146, 147, 151, 161, 169, 169, 185, 188, 202, 213, 216, 221, 226, 230, 236, 238, 244, 248, 255, 273, 299, 307, 310, 316, 324, 431, 452, 493, 504, 510, 513, 530, 547], "ζ = 1/4*": [51, 54, 63, 76, 82, 88, 115, 123, 123, 136, 145, 152, 168, 170, 184, 194, 197, 202, 211, 211, 217, 227, 233, 234, 241, 248, 251, 258, 290, 295, 298, 304, 317, 317, 432, 437, 495, 498, 502, 503, 527, 531], "ζ = 1/2": [75, 75, 89, 89, 94, 109, 110, 113, 129, 135, 148, 149, 149, 170, 188, 194, 200, 216, 221, 223, 226, 228, 234, 248, 258, 260, 261, 270, 273, 273, 288, 292, 314, 318, 431, 434, 492, 495, 495, 501, 516, 523]}, "(0, ζ, 0)": {"ζ = 0": [0, 0, 0, 44, 46, 87, 104, 106, 124, 146, 150, 151, 159, 169, 171, 185, 185, 202, 213, 221, 225, 229, 234, 236, 244, 244, 246, 255, 269, 273, 299, 307, 315, 334, 431, 452, 497, 510, 511, 513, 541, 575], "ζ = 1/4*": [32, 35, 55, 73, 75, 90, 101, 104, 118, 123, 126, 137, 160, 166, 174, 191, 192, 200, 201, 210, 211, 224, 239, 241, 248, 259, 260, 262, 265, 267, 298, 302, 315, 328, 439, 447, 496, 512, 516, 530, 531, 568], "ζ = 1/2": [62, 62, 71, 71, 88, 88, 93, 93, 122, 122, 136, 136, 158, 158, 166, 166, 182, 182, 206, 206, 231, 231, 243, 243, 248, 248, 259, 259, 273, 273, 299, 299, 318, 318, 447, 447, 507, 507, 516, 516, 554, 554]}, "(0, 0, ζ)": {"ζ = 0": [0, 0, 0, 46, 54, 87, 102, 106, 124, 146, 147, 151, 162, 169, 169, 185, 202, 212, 213, 216, 221, 226, 229, 238, 239, 244, 249, 255, 273, 279, 299, 307, 316, 322, 431, 452, 493, 510, 510, 513, 547, 555], "ζ = 1/4*": [15, 18, 32, 41, 48, 84, 98, 106, 126, 138, 148, 159, 163, 167, 173, 185, 201, 204, 213, 218, 225, 228, 228, 237, 238, 241, 251, 255, 273, 278, 300, 306, 318, 322, 433, 448, 497, 508, 510, 513, 548, 554], "ζ = 1/2": [28, 28, 35, 35, 63, 63, 102, 102, 131, 131, 155, 155, 165, 165, 182, 182, 199, 199, 217, 217, 227, 227, 232, 232, 239, 239, 253, 253, 276, 276, 303, 303, 320, 320, 440, 440, 503, 503, 511, 511, 551, 551]}}, "density_of_states": {"bin_width_cm-1": 40, "percent_of_modes": [1, 8, 12, 9, 12, 15, 15, 10, 1, 0, 2, 3, 11, 4, 0]}, "mean_frequency_cm-1": 248, "mean_frequency_by_element_cm-1": {"Na": 200, "Pd": 186, "F": 287}, "debye_temperature_of_the_mean_frequency_K": 475, "widest_gap_cm-1": 92, "branch_groups": [{"branches": 34, "range_cm-1": [0, 338], "kinetic_energy_percent": {"F": 50, "Na": 35, "Pd": 15}}, {"branches": 2, "range_cm-1": [430, 453], "kinetic_energy_percent": {"F": 99}}, {"branches": 6, "range_cm-1": [491, 575], "kinetic_energy_percent": {"F": 82, "Pd": 17}}], "zero_point_energy_meV_per_atom": 46.1, "vibrational_free_energy_meV_per_atom": {"50 K": 46, "100 K": 43, "200 K": 29, "298 K": 6, "600 K": -105, "1000 K": -310}, "vibrational_entropy_J_per_K_mol_atoms": {"50 K": 2.3, "100 K": 7.8, "200 K": 18.5, "298 K": 26.6, "600 K": 42.8, "1000 K": 55.2}, "isochoric_heat_capacity_J_per_K_mol_atoms": {"50 K": 4.7, "100 K": 11.6, "200 K": 18.9, "298 K": 21.7, "600 K": 24.0, "1000 K": 24.6}, "isochoric_specific_heat_at_298_K_J_per_g_K": 0.664, "mean_on_site_force_constant_N_per_m": {"Na": 60, "Pd": 383, "F": 116}, "rms_displacement_along_one_axis_at_298_K_Å": {"Na": 0.128, "Pd": 0.1, "F": 0.129}, "rms_displacement_along_one_axis_at_0_K_Å": {"Na": 0.066, "Pd": 0.039, "F": 0.067}, "rms_displacement_by_axis_at_298_K_Å": {"Na": {"a": 0.124, "b": 0.122, "c": 0.14}, "Pd": {"a": 0.107, "b": 0.092, "c": 0.102}, "F": {"a": 0.138, "b": 0.115, "c": 0.134}}}, "structure": {"cell": {"a": 3.396, "b": 5.581, "c": 9.929, "beta": 93.99}, "sites": [["Na", "4e", 0.2795, 0.0437, 0.3488], ["Pd", "2a", 0, 0, 0], ["F", "4e", 0.2153, 0.1942, 0.5738], ["F", "4e", 0.2166, 0.6796, 0.661]], "relaxed_in": "r²SCAN", "starting_structure": "a calculated one from the Materials Project"}, "ground_state": {"method": "r²SCAN", "program": "dft", "energy_above_hull_meV_per_atom": 0, "magnetic_order": "none"}, "notes_on_the_results": {"notes": ["The zone's boundary is listed only where a wave doubles the cell. The softest mode there has 47% of its kinetic energy on Pd, 33% on F and 20% on Na, and moves the atoms mostly along a.", "The remaining notes are on the crystal's structure and ground state.", "One compound that might be among its lowest competing phases, Na₁₇Pd₁₅F₄₈ (from the Materials Project, space group P1, with 160 atoms in its primitive cell), went uncalculated, so the energy above the hull may be too low."]}, "run_times": {"this_property": ["r²SCAN single point (14 atoms, 160 k-points): 20 s on 4 vCPUs (AMD EPYC).", "r²SCAN single point, 104 runs: from 10 s (14 atoms, 160 k-points) to 30 s (28 atoms, 80 k-points) on 16 vCPUs (AMD EPYC), summing to 33 min.", "r²SCAN DFPT permittivity and Born charges with their ground state (14 atoms, 84 k-points, further k-points of its own for the field's response): 38 s on 16 vCPUs (Intel Xeon).", "phonopy, phonon spectrum and thermal properties from given force constants (14 atoms): 5 s on 4 vCPUs (AMD EPYC).", "phonopy, phonon density of states from given force constants (14 atoms): 3 s on 4 vCPUs (AMD EPYC).", "phonopy, phonon dispersion from given force constants (14 atoms): 2 s on 4 vCPUs (AMD EPYC).", "Together these used 9.1 vCPU-hours."]}}